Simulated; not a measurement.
{"formula": "Sr2CaWO6", "space_group": "P2_1/c", "property": "relaxed structure and formation energy", "method": {"name": "r²SCAN", "program": "dft", "known_error": "On oxides and halides in our tests, it missed measured formation enthalpies by 0.07 eV per atom and volumes by 1% on average."}, "notes": ["The values with spin–orbit coupling rest on a further run, with no atom moved. All the others leave it out.", "The hull is built from a list of measured and predicted phases of these elements, in the same method. Most of those were relaxed by a learned potential and then loosely by DFT, which in a few left the potential's cell as it was.", "In our tests the cohesive energies of 22 transition metals missed by 0.4 eV per atom on average, and a compound carries its elements' errors in proportion.", "A label such as O1 counts that element's sites, in the structure's order.", "The formation energy is relative to fcc Sr (ferromagnetic in r²SCAN, unlike the real metal; the moments lower it by about 8 meV per atom), fcc Ca, bcc W and O₂ molecules.", "In a wide-gap oxide of Ti, V, Nb, Ta, Mo or W, the gap in r²SCAN is typically 0 to 15% below the measured edge of absorption, by our tests."], "structure": {"cell": {"a": 5.759, "b": 5.876, "c": 10.026, "beta": 125.21}, "sites": [["Sr", "4e", 0.2391, 0.0429, 0.7484], ["Ca", "2a", 0, 0, 0], ["W", "2d", 0.5, 0, 0.5], ["O", "4e", 0.1915, 0.187, 0.4603], ["O", "4e", 0.2695, 0.7322, 0.4524], ["O", "4e", 0.3555, 0.0275, 0.2732]], "relaxed_in": "r²SCAN", "before_relaxation": {"source": "a measured one from the Crystallography Open Database", "space_group": "P2_1/c", "cell": {"a": 5.8, "b": 5.813, "c": 10.047, "beta": 125.23}, "sites": [["Sr", "4e", 0.2488, 0.0358, 0.7498], ["Ca", "2a", 0, 0, 0], ["W", "2d", 0.5, 0, 0.5], ["O", "4e", 0.181, 0.169, 0.458], ["O", "4e", 0.299, 0.717, 0.46], ["O", "4e", 0.355, 0.018, 0.276]]}}, "values": {"formation_energy_eV_per_atom": -3.058, "energy_above_hull_meV_per_atom": 0, "cohesive_energy_eV_per_atom": 6.13, "band_gap_eV": 3.59, "gap_is_direct": false, "least_direct_gap_eV": 3.63, "density_g_per_cm3": 5.93, "volume_Å3_per_atom": 13.86, "magnetic_order": "none", "formation_energy_with_spin_orbit_eV_per_atom": -3.053, "band_gap_with_spin_orbit_eV": 3.54, "least_direct_gap_with_spin_orbit_eV": 3.58, "dimensions_of_bonding": 3, "is_polar": false, "nearest_neighbours_Å": {"W–O": 1.93, "Ca–O": 2.29, "Sr–O": 2.5}, "neighbours": {"Sr": "8 O at 2.50 to 2.91 Å [2 more O at 3.33 to 3.40 Å]", "Ca": "6 O (4 at 2.29 and 2 at 2.31 Å) [CaO₆ octahedron]", "W": "6 O at 1.93 Å [WO₆ octahedron]", "O1": "1 W at 1.93 Å, 1 Ca at 2.29 Å and 3 Sr (1 at 2.52, 1 at 2.79 and 1 at 2.87 Å)", "O2": "1 W at 1.93 Å, 1 Ca at 2.31 Å and 3 Sr (1 at 2.53, 1 at 2.75 and 1 at 2.91 Å)", "O3": "1 W at 1.93 Å, 1 Ca at 2.29 Å and 2 Sr at 2.50 and 2.59 Å"}, "shortest_distances_of_other_pairs_Å": {"Sr–Ca": 3.37, "Sr–W": 3.39}, "lowest_mixture_of_other_formulas": [{"formula": "Sr3WO6", "space_group": "P1", "share_of_atoms": 0.667, "formation_energy_eV_per_atom": -2.994, "structure_is_from": "the Materials Project"}, {"formula": "Ca3WO6", "space_group": "R-3", "share_of_atoms": 0.333, "formation_energy_eV_per_atom": -3.067, "structure_is_from": "the Materials Project"}], "energy_above_that_mixture_meV_per_atom": -40}, "measured": ["Measured at 293 K: a = 5.800 Å, b = 5.813 Å, c = 10.047 Å and β = 125.23° (Madariaga et al., Acta Crystallographica B, 2010; COD 2104688). The relaxed volume is 0.2% larger. In the measured cell, the relaxed fractional coordinates put every atom within 0.17 Å of its measured place.", "The measured optical gap is 3.6 eV, at room temperature, from the onset of optical absorption, taken here to be of the form with space group P2_1/c (quoted by Berger and Neaton, Physical Review B, 2012).", "The measured highest Raman-active phonon that isn't an LO mode is 818 cm⁻¹, by Raman scattering, on a powder (Andrews et al., Dalton Transactions, 2015).", "Measured: band gap 3.51 eV (double perovskite, powder, optical gap quoted from earlier work).", "Measured: volume 13.84 Å³/atom (293 K, diffraction)."], "notes_on_the_results": {"notes": ["DFT reaches this structure both by itself and after a learned potential has taken the relaxation's first steps. No distortion of lower symmetry was looked for, except any that an order of spins or orbitals brings, so the crystal may be unstable against one.", "The Ca₃WO₆ in the mixture lies 8 meV per atom below a measured form, which is in space group P2_1/c (COD 1563081).", "Another structure of this formula, one from the Materials Project in space group I4/m, lies 17 meV per atom above the crystal.", "The relaxed crystal is itself among the listed phases, one from the Materials Project, and the Materials Project or the COD lists a sample in its space group.", "No moments survive from a start with parallel spins.", "The band gap is indirect, from a point near k = (0.02, 0.38, 0.22) to Γ. The least direct gap lies at Γ. Here k is in the reciprocal axes of the conventional cell."]}, "run_times": {"relaxation_and_ground_state": ["r²SCAN single point, 3 runs (20 atoms): from 4 s (24 k-points) to 58 s (36 k-points, spin-polarised) on 4 vCPUs (AMD EPYC), summing to 83 s.", "r²SCAN single point (20 atoms, 150 k-points): 11 s on 16 vCPUs (Intel Xeon).", "r²SCAN relaxation, 2 runs (20 atoms): 11 s (24 k-points, 6 steps) and 21 s (36 k-points, 5 steps) on 16 vCPUs.", "r²SCAN single point with band energies, 2 runs (20 atoms, 36 k-points): 7 s (bands at 62 k-points) and 9 s (bands at 97 k-points) on 16 vCPUs (AMD EPYC).", "r²SCAN+SOC single point with band energies (20 atoms, 24 k-points, bands at 12 k-points): 47 s on 16 vCPUs (AMD EPYC).", "Together these used 34 vCPU-minutes."]}}